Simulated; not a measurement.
{"series": "Ions by the loss of NCMe from MCl4(NCMe), in the gas", "what_changes": "the central atom, M", "about": "These values are gathered from the members' own records, and the series may have further members that aren't given here. A pair of members is compared in the methods that have both. The methods disagree on it if two put it in opposite orders, each by more than any stated margin, and it's otherwise too close to tell if one is within that margin. Signs are counted likewise. A percentage is null where the mean size is within the margin. Agreement between methods doesn't show that they're right.", "quantities": [{"quantity": "the threshold at 0 K of dissociative ionisation, in eV", "methods_and_checks": ["A threshold is the least energy that an electron has to bring for the parts at rest, with no barrier or resonance calculated, and a negative one means that the step gives out energy. Single points in PySCF, in a triple-zeta basis with diffuse functions (quadruple zeta for CCSD(T)), on ωB97X-D3(BJ) structures, with a shared spin–orbit shift and, unless the value is vertical, zero-point energy. A member may never have been made. Each ion has the lowest form that any start reached. Other isomers weren't searched for, and may lie lower. The check that follows covers only the members that are marked as within it. On 16 measured thresholds of dissociative ionisation (of halomethanes, three hydrides and three carbonyls), ωB97M-V is off by a mean of 0.25 eV (2.1%), which passes the limit of 3% that was set beforehand, as do its trends."], "members": [{"member": "e⁻ + TiCl4(NCMe) → TiCl4⁺ + MeCN + 2 e⁻", "ωB97M-V": 11.69, "PBE0-D3(BJ)": 11.55, "r²SCAN-D4": 11.5, "B2GP-PLYP-D3(BJ)": 11.7, "CCSD(T)": 11.78}, {"member": "e⁻ + ZrCl4(NCMe) → ZrCl4⁺ + MeCN + 2 e⁻", "ωB97M-V": 12.02, "PBE0-D3(BJ)": 11.82, "r²SCAN-D4": 11.78, "B2GP-PLYP-D3(BJ)": 12.07, "CCSD(T)": 12.12}, {"member": "e⁻ + HfCl4(NCMe) → HfCl4⁺ + MeCN + 2 e⁻", "ωB97M-V": 12.16, "PBE0-D3(BJ)": 11.96, "r²SCAN-D4": 11.93, "B2GP-PLYP-D3(BJ)": 12.22, "CCSD(T)": 12.25}, {"member": "e⁻ + MoCl4(NCMe) → MoCl4⁺ + MeCN + 2 e⁻", "ωB97M-V": 9.79, "PBE0-D3(BJ)": 9.63, "r²SCAN-D4": 9.41, "B2GP-PLYP-D3(BJ)": 9.48}, {"member": "e⁻ + SnCl4(NCMe) → SnCl4⁺ + MeCN + 2 e⁻", "ωB97M-V": 11.56, "PBE0-D3(BJ)": 11.36, "r²SCAN-D4": 11.31, "B2GP-PLYP-D3(BJ)": 11.56}], "agreement": {"margin": 0.05, "all methods": {"on_each_member's_sign": {"agree": 5, "disagree": 0}, "on_each_pair's_order": {"agree": 10, "disagree": 0}}, "PBE0-D3(BJ) against ωB97M-V": {"on_each_member's_sign": {"agree": 5, "disagree": 0}, "on_each_pair's_order": {"agree": 10, "disagree": 0}, "mean_difference": -0.18, "mean_absolute_difference_as_percent_of_the_mean_size": 1.6, "mean_absolute_difference_in_changes_between_members_as_percent_of_their_mean_size": 3.1}, "r²SCAN-D4 against ωB97M-V": {"on_each_member's_sign": {"agree": 5, "disagree": 0}, "on_each_pair's_order": {"agree": 10, "disagree": 0}, "mean_difference": -0.258, "mean_absolute_difference_as_percent_of_the_mean_size": 2.3, "mean_absolute_difference_in_changes_between_members_as_percent_of_their_mean_size": 7.7}, "B2GP-PLYP-D3(BJ) against ωB97M-V": {"on_each_member's_sign": {"agree": 5, "disagree": 0}, "on_each_pair's_order": {"agree": 10, "disagree": 0}, "mean_difference": -0.038, "mean_absolute_difference_as_percent_of_the_mean_size": 0.8, "mean_absolute_difference_in_changes_between_members_as_percent_of_their_mean_size": 15.2}, "CCSD(T) against ωB97M-V": {"on_each_member's_sign": {"agree": 3, "disagree": 0}, "on_each_pair's_order": {"agree": 3, "disagree": 0}, "mean_difference": 0.0933, "mean_absolute_difference_as_percent_of_the_mean_size": 0.8, "mean_absolute_difference_in_changes_between_members_as_percent_of_their_mean_size": 2.1}}}, {"quantity": "the threshold at 0 K of dissociative attachment, with the electron on what remains, in eV", "methods_and_checks": ["A threshold is the least energy that an electron has to bring for the parts at rest, with no barrier or resonance calculated, and a negative one means that the step gives out energy. Single points in PySCF, in a triple-zeta basis with diffuse functions (quadruple zeta for CCSD(T)), on ωB97X-D3(BJ) structures, with a shared spin–orbit shift and, unless the value is vertical, zero-point energy. A member may never have been made. Each ion has the lowest form that any start reached. Other isomers weren't searched for, and may lie lower. Thresholds of attachment aren't checked against measurements."], "members": [{"member": "e⁻ + TiCl4(NCMe) → TiCl4⁻ + MeCN", "note": "ωB97M-V is 0.41 eV from CCSD(T) for this value, so the main value is unsure. CCSD(T) is unsure, since its triples move it by 0.72 eV for this value.", "ωB97M-V": -2.74, "PBE0-D3(BJ)": -2.44, "r²SCAN-D4": -2.06, "B2GP-PLYP-D3(BJ)": -2.23, "CCSD(T)": -2.33}, {"member": "e⁻ + ZrCl4(NCMe) → ZrCl4⁻ + MeCN", "ωB97M-V": -0.97, "PBE0-D3(BJ)": -0.87, "r²SCAN-D4": -0.81, "B2GP-PLYP-D3(BJ)": -0.75, "CCSD(T)": -0.85}, {"member": "e⁻ + HfCl4(NCMe) → HfCl4⁻ + MeCN", "ωB97M-V": -0.44, "PBE0-D3(BJ)": -0.4, "r²SCAN-D4": -0.39, "B2GP-PLYP-D3(BJ)": -0.27, "CCSD(T)": -0.4}, {"member": "e⁻ + MoCl4(NCMe) → MoCl4⁻ + MeCN", "ωB97M-V": -2.11, "PBE0-D3(BJ)": -1.87, "r²SCAN-D4": -1.71, "B2GP-PLYP-D3(BJ)": -1.79}, {"member": "e⁻ + SnCl4(NCMe) → SnCl4⁻ + MeCN", "ωB97M-V": -2.13, "PBE0-D3(BJ)": -2.21, "r²SCAN-D4": -2.28, "B2GP-PLYP-D3(BJ)": -2.14}], "agreement": {"margin": 0.05, "all methods": {"on_each_member's_sign": {"agree": 5, "disagree": 0}, "on_each_pair's_order": {"agree": 8, "disagree": 1, "too_close_to_tell": 1}}, "PBE0-D3(BJ) against ωB97M-V": {"on_each_member's_sign": {"agree": 5, "disagree": 0}, "on_each_pair's_order": {"agree": 9, "disagree": 0, "too_close_to_tell": 1}, "mean_difference": 0.12, "mean_absolute_difference_as_percent_of_the_mean_size": 9.1, "mean_absolute_difference_in_changes_between_members_as_percent_of_their_mean_size": 16.7}, "r²SCAN-D4 against ωB97M-V": {"on_each_member's_sign": {"agree": 5, "disagree": 0}, "on_each_pair's_order": {"agree": 8, "disagree": 1, "too_close_to_tell": 1}, "mean_difference": 0.228, "mean_absolute_difference_as_percent_of_the_mean_size": 17.2, "mean_absolute_difference_in_changes_between_members_as_percent_of_their_mean_size": 34.9}, "B2GP-PLYP-D3(BJ) against ωB97M-V": {"on_each_member's_sign": {"agree": 5, "disagree": 0}, "on_each_pair's_order": {"agree": 9, "disagree": 0, "too_close_to_tell": 1}, "mean_difference": 0.242, "mean_absolute_difference_as_percent_of_the_mean_size": 14.7, "mean_absolute_difference_in_changes_between_members_as_percent_of_their_mean_size": 20.7}, "CCSD(T) against ωB97M-V": {"on_each_member's_sign": {"agree": 3, "disagree": 0}, "on_each_pair's_order": {"agree": 3, "disagree": 0}, "mean_difference": 0.19, "mean_absolute_difference_as_percent_of_the_mean_size": 13.7, "mean_absolute_difference_in_changes_between_members_as_percent_of_their_mean_size": 16.1}}}]}